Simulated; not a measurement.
{"formula": "Ba3La2MoO9", "space_group": "P-3m1", "property": "refractive index and optical absorption", "method": {"name": "r²SCAN by independent particles, moved to HSE06's gap, without excitons, local fields, phonons or spin–orbit coupling", "program": "dft", "known_error": "In our tests on 54 crystals with direct gaps over 1.2 eV, it missed the refractive index measured below the gap by 3% on average, while Abbe numbers were about a quarter too high, and absorption near the edge was often only half the measured."}, "notes": ["r²SCAN misplaces the f levels of La, so the transitions from or to them are unreliable.", "The onsets share the error of HSE06's gap. In our tests on 25 oxides of early transition metals to which it gave 2 to 4 eV, HSE06 missed the measured gap, mostly an edge of absorption, by 0.4 eV on average, and was usually too wide.", "The remaining notes are on the crystal's structure and ground state.", "The gap in r²SCAN is typically 20 to 30% too narrow, by our tests."], "caution": "Some of these results are doubtful; see the notes after them.", "values": {"refractive_index_at_long_wavelengths": 2.09, "electronic_permittivity": 4.35, "refractive_index_at_589_nm": 2.15, "refractive_index_at_589_nm_by_polarisation": {"across c": 2.15, "along c": 2.17}, "birefringence_at_long_wavelengths": 0.017, "birefringence_at_589_nm": 0.017, "abbe_number": 21, "onset_of_direct_absorption_at_1_per_μm_eV": 3.58, "onset_above_band_gap_eV": 0.18, "onset_of_direct_absorption_at_10_per_μm_eV": 4.62, "direct_absorption_at_589_nm_per_μm": 0, "efficiency_of_an_ideal_solar_cell_0.5_μm_thick_by_direct_absorption_percent": 0.9}, "structure": {"cell": {"a": 6.303, "c": 7.527}, "sites": [["Ba", "1a", 0, 0, 0], ["Ba", "2d", "1/3", "2/3", 0.2968], ["La", "2d", "1/3", "2/3", 0.8124], ["Mo", "1b", 0, 0, 0.5], ["O", "3e", 0.5, 0, 0], ["O", "6i", 0.1433, 0.8567, 0.6482]], "relaxed_in": "r²SCAN", "starting_structure": "a guess, made by putting other elements into another crystal's structure, and relaxing or resizing it with learned potentials"}, "ground_state": {"method": "r²SCAN", "program": "dft", "energy_above_hull_meV_per_atom": 94, "magnetic_order": "none"}, "notes_on_the_results": {"notes": ["Every transition is moved up by 1.02 eV, which makes the least direct gap 3.46 eV, as in HSE06. The band gap in HSE06 is 3.41 eV, and without phonons nothing is absorbed between the two.", "The transition across r²SCAN's least direct gap, at Γ, is forbidden or nearly so: its Kane energy 2|p|²/m is under 0.01 eV. The first transition at that point whose mean Kane energy is 1 eV or more lies 1.20 eV higher.", "Some polarisation reaches 1 per μm at 3.56 eV, and at 3.83 eV all of them do, a spread of 0.27 eV. By axis, it is first reached at 3.56 eV across c and 3.83 eV along c.", "Up to 10 eV, the mean ε₂, smoothed by 0.1 eV, has peaks of 7.5 at 5.1 eV, 6.6 at 8.0 eV and 5.7 at 9.0 eV.", "Spin–orbit coupling, which is left out, narrows the band gap by 0.07 eV, and may move the onsets by as much."]}, "run_times": {"this_property": ["HSE06 single point with band energies (15 atoms, 36 k-points, bands at 4 k-points): 23 s on 16 vCPUs (AMD EPYC).", "r²SCAN single point with independent-particle optics (15 atoms, 100 k-points, 157 bands, k·p interpolation between the k-points): 72 s on 4 vCPUs (AMD EPYC).", "r²SCAN single point with independent-particle optics (15 atoms, 100 k-points, 1 k-point for the optics, 68 empty bands): 20 s on 4 vCPUs (AMD EPYC).", "Together these used 12 vCPU-minutes."]}}